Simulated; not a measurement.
{"formula": "CaZn2As2", "space_group": "P-3m1", "property": "point defect", "of": {"defect": "Li on Zn's site"}, "method": {"name": "r²SCAN supercell at one k-point, searched from several starting structures in PBEsol, corrected for its size, and set against HSE06's band edges", "program": "VASP 6.6.1, with our DFT code for the band edges and the permittivity, and pydefect 0.10.1 for the correction", "known_error": "Twenty-four acceptors' levels were 0.26 eV from measured ones on average, and mostly too deep; formation energies were 0.5 eV off for Schottky and Frenkel pairs, nearly all in halides, and a like calculation of neutral oxygen vacancies was 0.8 eV off."}, "notes": ["Charges from +1 to −1 were calculated, in a supercell of 50 atoms whose images lie 10.0 Å apart. There, at one mean-value k-point, away from Γ, VASP relaxed eight defect structures with PBEsol, and then, with r²SCAN, the best at each charge that the defect held. A relaxation stops, often at its first step in the second functional, once it is predicted to gain under 4 meV more in the first or 8 meV in the second, and that gain is counted. One that runs out of steps may have up to 50 meV left. The size correction (after Kumagai and Oba) uses a static permittivity of 18 to 21 by axis.", "Only the nearest neighbours are listed, so longer bonds may be left out."], "values": {"host_band_gap_eV": 1.28, "stable_charges": [0, -1], "transition_levels": [{"charges": "0/-1", "above_valence_band_eV": 0.01, "below_conduction_band_eV": 1.27, "kind": "shallow acceptor"}], "formation_energy_with_fermi_level_at_valence_band_top_eV": {"0": -0.06, "-1": -0.04}, "formation_energy_with_fermi_level_in_mid_gap_eV": -0.68, "growth_for_these_energies": {"favours_the_defect": "most", "chemical_potentials_from_elements_at_0_K_eV": {"Li": -1.12, "Zn": -0.69}, "in_equilibrium_with": ["solid CaAs from the Materials Project", "solid LiZnAs from the Materials Project"]}}, "structure": {"cell": {"a": 4.146, "c": 6.99}, "sites": [["Ca", "1a", 0, 0, 0], ["Zn", "2d", "1/3", "2/3", 0.3691], ["As", "2d", "1/3", "2/3", 0.7404]], "relaxed_in": "r²SCAN", "starting_structure": "a measured one from the Crystallography Open Database"}, "ground_state": {"method": "r²SCAN", "program": "our DFT code", "energy_above_hull_meV_per_atom": 0, "magnetic_order": "none"}, "notes_on_the_results": {"notes": ["Aligned by the mean electrostatic potential, HSE06's valence-band top lies 0.18 eV below r²SCAN's, and its conduction-band bottom 0.24 eV above r²SCAN's, whose gap is 0.87 eV with the supercell's settings. Unless it is said below, a deep level stays put while those edges move, so its depth changes by that edge's shift.", "The level (0/−1) is shallow: no deeper state of its hole was found by a search that began in PBEsol, and a hydrogen-like model with a calculated band mass of 0.39 free-electron masses binds it by roughly 0.015 eV.", "At a charge of −1, it has 4 As at 2.56 to 2.60 Å and 3 Zn at 2.90 to 2.94 Å, where Zn had 4 As at 2.51 to 2.60 Å and 3 Zn at 3.01 Å.", "When neutral it costs about nothing, so it mixes freely with the host.", "The remaining notes are on the crystal's structure and ground state.", "At its size, the gap in r²SCAN is typically 20 to 40% too narrow, by our tests, and can be under half the real one."]}, "run_times": {"this_property": ["Our DFT code, r²SCAN single point (5 atoms, 144 k-points): 6 s on 4 vCPUs (AMD EPYC).", "Our DFT code, HSE06 single point with band energies (5 atoms, 196 k-points, bands at 1 k-point): 22 s on 16 vCPUs (AMD EPYC).", "Our DFT code, r²SCAN single point with band energies (5 atoms, 240 k-points, bands at 4 k-points): 5 s on 4 vCPUs (AMD EPYC).", "Our DFT code, r²SCAN DFPT Γ-point phonons, permittivity and Born charges with their ground state (5 atoms, 243 k-points, 1,125-point k-mesh for the density and further k-points of its own for the field's response): 39 s on 16 vCPUs (AMD EPYC).", "pydefect, finite-size charge corrections, 7 runs: 2 s each on 4 vCPUs (AMD EPYC), summing to 14 s.", "Its runs, timed or not, include those on the perfect crystal, and any on an element, but not those behind its hull of competing phases."]}}